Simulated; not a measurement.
{"fragment": "C", "formula": "C", "covered_by": "O*, 12 in the cell, or 10.7 a nm²", "face": "Mo(110)", "about": "Part of a network of reactions for the thermal atomic layer deposition of Mo on itself. The slab was cut from the crystal at rev-vdW-DF2's lattice (a = 3.149 Å), and is 6.7 Å thick, with its lowest 50% of atoms held. In rev-vdW-DF2's tests of this slab with Cl, CO and an adatom, a finer k-mesh than the energies' moved an energy of adsorption by up to 0.03 eV (1.5%), a wider cell (where the site was the same) by 0.02 eV (0.8%), and more held layers by 0.02 eV (0.9%), where the percentages are of those energies' mean size. ", "method": "Plane-wave PAW DFT in our DFT code. rev-vdW-DF2 made the structures and vibrations, from starts that learned potentials proposed, and r²SCAN+rVV10, optB88-vdW and RPBE are single points on those structures. optB88-vdW is close kin to rev-vdW-DF2, so their agreement shows little. RPBE has no dispersion, so it binds large fragments too weakly, to the slab and to each other. A star marks what is adsorbed. Energies are electronic, with no zero-point energy unless they say so. PET-MAD ran with D3 dispersion. The slab is Mo64, with its lowest 32 atoms held, in a cell of 1.12 nm² by 20 Å, with a dipole correction. Its k-mesh is 2×2 shifted for structures and 3×3 for energies, which are extrapolated from a Gaussian smearing of 0.2 eV. Each energy had a search for lower electronic states. rev-vdW-DF2's also tested for a magnet, and the other methods have spin only where it found one. In a bond or a structure the slab's atoms are marked (s) and the layer's (l), and z is from the slab's highest atom under the layer alone. Atoms count as bonded within 1.22 times the sum of their covalent radii plus 0.1 Å, and hollows of different stacking aren't told apart. Wavenumbers are with the slab held still, so by the reduced mass the stretch of a bond to one of its atoms is too low, by up to about half where that atom is much the lighter. The layer is held still too, so the stretch of a heavy atom's bond to one of its light atoms can be several times too low. The layer's copies are spectators, and whatever the equation names is added to them. Every structure has that same count, which stay whole on the slab but are arranged anew, and its energy is taken against the layer alone, as its own search arranged it, which needn't be the lowest way. What is added can squeeze the spectators into the rest of a small cell, which can cost more than on a wide face at this coverage. Only a metal atom that is added, bare or in a complex, may bond to spectators, and not if one of its ligands is their like. Any other bond to one counts as another species, and so as another step. Whether such a layer would form, or last at a process's temperature, isn't tested here.", "the_layer_alone_in_rev-vdW-DF2": {"copies_by_their_bonds": {"O to 3 Mo": 11, "O to 4 Mo": 1}}, "known_errors": ["Against 9 binding energies of H, O and small molecules on Ru, Rh and Ir, derived from measurements, the mean absolute error was 0.33 eV (29% of the mean size) in rev-vdW-DF2, 0.49 (43%) in r²SCAN+rVV10, 0.33 (29%) in optB88-vdW and 0.29 (25%) in RPBE. In rev-vdW-DF2, all of them were too strong. RPBE's error is mostly that of NH₃ and two alkanes, which it binds too weakly or not at all. In rev-vdW-DF2, 7 differences between them of over 0.2 eV (0.61 on average) were 25% off, and 100% had the right sign. So rev-vdW-DF2 missed our pass mark (0.2 eV and 25%, with differences under 50% off and 85% right in sign). Trends between faces are barely tested. No measured case had a halogen, a precursor or a large ligand, or was on Mo or a compound.", "That check is of clean faces. Among spectators only two values were checked, water's binding among O on Ru and CO's barrier to burning among O on Rh (with 0.44 of a layer, against the measured 0.5), and the mean absolute error was 0.18 eV (20% of the mean size) in rev-vdW-DF2, 0.33 (37%) in r²SCAN+rVV10, 0.18 (21%) in optB88-vdW and 0.27 (30%) in RPBE. These are too few for a pass.", "A lower arrangement may exist. A fragment that is no step's reactant has seldom had such a start.", "Of 161 random states and tops on covered faces, a search twice as long from another seed found one lower by over 0.1 eV for 29 (18%), by 1.12 eV at most, and only a higher one for 25. It found one for 1 of the 2 that had none.", "In 14 random cases with no spin in the narrower cells, VASP's r²SCAN+rVV10 gave the saddles' heights over their two ends within 0.008 eV of this program's on average (1.0% of their mean size), and 0.04 eV at worst."], "search": "The learned potential PET-MAD relaxed 56 starts, and then 48 changes to the lowest. Another learned potential relaxed the lowest again. DFT relaxed 5 of the proposed structures.", "reaction": "CH4(g) → C* + 2 H2(g)", "its_energy_eV": {"covered": {"rev-vdW-DF2": 0.98, "r²SCAN+rVV10": 1.1, "optB88-vdW": 1.13, "RPBE": 1.47, "range": "0.49 eV, 42% of their mean size (0.15 eV without RPBE)", "signs": "agree"}, "clean": {"rev-vdW-DF2": 0.87, "r²SCAN+rVV10": 0.94, "optB88-vdW": 0.92, "RPBE": 1.28}}, "rise_from_the_clean_face_eV": {"rev-vdW-DF2": 0.11, "r²SCAN+rVV10": 0.16, "optB88-vdW": 0.2, "RPBE": 0.19, "range": "0.09 eV, 55% of their mean size (0.09 eV without RPBE)", "signs": "agree"}, "in_rev-vdW-DF2": {"bonded": "C to 5 Mo", "bonded_on_the_clean_face": "C to 5 Mo", "bonds_to_the_slab_Å": {"C1–Mo(s)": [1.98, 1.99, 2.06, 2.1, 2.36]}, "bader_charge_e": -1.37, "work_function_eV": {"the_layer_alone": 5.94, "with_it": 6.08}, "wavenumbers_cm-1": "284 633 813", "to_the_nearest_spectators_Å": ["C1–O(l) 3.12", "C1–O(l) 3.35", "C1–O(l) 3.35"], "structure_Å": "C1 0.00 0.00 0.07; Mo(s) -0.08 0.05 -2.29; Mo(s) -1.17 -1.60 -0.09; Mo(s) -1.64 1.24 -0.07; Mo(s) 1.66 -1.25 -0.21; Mo(s) 1.21 1.57 -0.11; O(l) 3.00 -0.15 0.91; O(l) -1.38 2.88 1.08; O(l) -3.18 0.41 1.02"}, "run_times": ["a search for a fragment's layers with the learned potential PET-MAD (89 atoms): 1,288 s on 16 vCPUs (AMD EPYC).", "anneals by molecular dynamics, and relaxations with a learned potential, and not DFT (76 atoms): 125 s on one shared H100.", "relaxations with a learned potential, and not DFT, 2 runs (76 to 77 atoms): 2 s each on one shared H100.", "rev-vdW-DF2 relaxation of a slab in our DFT code, 10 runs (76 to 77 atoms): 40 to 146 s each on 16 vCPUs (AMD EPYC, Intel Xeon).", "rev-vdW-DF2 single point on a slab in our DFT code, with a search for lower electronic states, 4 runs (76 to 77 atoms): 17 to 447 s each on 16 vCPUs (AMD EPYC, Intel Xeon).", "a search for a fragment's poses with the learned potential PET-MAD (65 atoms): 50 s on 16 vCPUs (AMD EPYC).", "a search for a fragment's poses among spectators with the learned potential PET-MAD (77 atoms): 249 s on 16 vCPUs (AMD EPYC).", "r²SCAN+rVV10 single point on a slab in our DFT code, with a search for lower electronic states, 2 runs (76 to 77 atoms): 134 to 508 s each on 16 vCPUs (AMD EPYC, Intel Xeon).", "optB88-vdW single point on a slab in our DFT code, with a search for lower electronic states, 2 runs (76 to 77 atoms): 38 to 40 s each on 16 vCPUs (AMD EPYC).", "RPBE single point on a slab in our DFT code, with a search for lower electronic states, 2 runs (76 to 77 atoms): 26 to 134 s each on 16 vCPUs (AMD EPYC, Intel Xeon).", "rev-vdW-DF2 force constants of an adsorbate by finite differences in our DFT code (77 atoms): 112 s on 16 vCPUs (AMD EPYC)."]}